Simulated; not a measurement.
{"material": "amorphous SiO₂/largely crystalline HfO₂ with an oxide layer of 50% Al and 50% B", "family": "dipole layers between amorphous silica and largely crystalline hafnia", "design": {"dopant": "Al", "codopant": "B", "share": 50}, "added_cations_1e14_per_cm2": {"Al": 3.63, "B": 3.63}, "method": "Learned potentials made this structure. NEP89 quenched the two films, and PET-MAD relaxed them, and then, with every mass set to 25 u, melted the middle of the stack at 5000 K, held it at 3200 K for 4.5 ps, cooled it to 1400 K in 9 ps and then to 100 K, and relaxed it. r²SCAN at 500 eV (PAW, Γ point, dipole correction) then relaxed it for up to 12 steps, towards 0.12 eV/Å. Atoms tagged 0 stayed where the potentials put them, and those tagged 2 moved as one body. The undoped stacks' and crystalline oxides' values were calculated beforehand in the DFT code, with the same PAW files. A threshold shift is the vacuum step of a blank, which is the same stack with a layer of HfO₂, less this stack's.", "check_against_measurements": "This method missed its check: for six elements, differences between mean shifts were 0.32 V off, where 0.25 was allowed and predicting no change gives 0.44. That supports a large change's direction, and not its size. The other quantities are unchecked. Measured with Al alone, in other stacks: +40 mV for each 10¹⁴/cm² (Suarez-Segovia et al., IEEE Electron Device Letters), and +0.12 V for 0.56 nm of its oxide (Zheng et al., IEEE Transactions on Electron Devices, 2022). No measured shift was compared for B.", "limits": "There is no silicon channel, gate metal or fixed charge, and the layer was put at the interface by hand. The potentials have no explicit long-range electrostatics. PET-MAD's energies favour large dipoles more than r²SCAN's do, so it probably exaggerates differences between layers. The slab's free faces can set its gap. The melt's height is fixed by an assumed volume for each oxide, which the added thickness mostly repeats.", "note": "This is one small glass. Its step scatters from glass to glass by 0.6 to 1.2 V, depending on the layer, so only the mean of many is a prediction. A state's shares are as the DFT code divides it among the atoms, and another division would give other shares.", "zero_of_the_shifts": "The blank only adds HfO₂ to HfO₂, which should shift nothing, yet its vacuum step lies 0.26 ± 0.05 V from that of the stack with no layer, for an unknown cause. So the zero of these shifts is unsure by about that much, and those from the blank were mostly more negative than the measured ones.", "threshold_shift_of_all_cells_V": {"mean": 0.003, "standard_error": 0.094, "cells": 128, "mean_from_the_stack_with_no_layer": 0.268}, "r2SCAN": {"vacuum_step_hafnia_less_silica_eV": -1.194, "slab_gap_eV": 4.54, "highest_filled_state_shares": {"Si": 0.0, "O": 0.95, "Hf": 0.04, "Al": 0.01, "B": 0.0}, "lowest_empty_state_shares": {"Si": 0.0, "O": 0.4, "Hf": 0.6, "Al": 0.0, "B": 0.0}, "threshold_shift_V": -0.073, "largest_force_left_eV_per_angstrom": 0.099, "dopants": {"Al": {"effective_coordination_number": 4.04, "oxygen_bond_angstrom": 1.774, "share_of_its_oxygens_on_Si": 0.13, "share_of_its_oxygens_on_Hf": 0.67}, "B": {"effective_coordination_number": 2.97, "oxygen_bond_angstrom": 1.367, "share_of_its_oxygens_on_Si": 0.58, "share_of_its_oxygens_on_Hf": 0.33}}, "Si_O_Si_bridges": 42, "oxygens_on_one_Si": 12, "O_O_bonds": 0}, "structure_from_the_learned_potentials": {"cell_angstrom": [10.5, 10.5, 28.0], "elements": "Si O Si O O O O O O Si O O Si O O O Si O O O Si O O O Si O O O O O Si O Si Si Si Si Si Si O O O O O Si Si O O O Si O O Si O Si Si O O Si O Si O O O O Si O O O O O Si O O O O Hf O O O O Hf O O Hf O Hf Hf O O O O O Hf O Hf O Hf O Hf Hf Hf O Hf O Hf O Hf O Hf O O Hf O O Hf O Hf O O O O O O Hf Hf Hf Hf O O O O Hf O O O O O O O O O Hf O O O O O Al O B O B O O O Al O B B O Al O O Al", "tags": "11010110011110111000000011111010111100011100100100101001100110111001000112222112122212121111211211121212221122211211221112111221122222221111221211111111111111111111", "positions_angstrom": [[0.345, 7.259, 14.276], [7.308, 8.06, 15.193], [9.562, 9.841, 6.318], [10.454, 8.718, 11.55], [8.583, 8.67, 5.71], [0.405, 5.823, 14.943], [4.018, 3.864, 11.677], [3.155, 3.699, 7.873], [9.185, 4.072, 5.613], [4.135, 6.769, 10.558], [2.07, 1.295, 11.942], [0.42, 0.406, 10.105], [7.842, 8.414, 9.513], [2.905, 9.26, 7.606], [1.49, 8.543, 9.577], [5.632, 3.498, 9.56], [2.933, 9.183, 9.203], [1.441, 1.63, 7.309], [7.373, 2.01, 5.793], [2.531, 6.176, 7.323], [7.741, 3.559, 6.244], [5.068, 5.57, 7.603], [2.299, 7.861, 5.382], [6.284, 1.317, 8.064], [1.817, 1.186, 10.366], [1.624, 2.633, 9.626], [9.3, 9.088, 9.238], [5.522, 5.91, 10.82], [6.44, 0.871, 12.064], [8.574, 0.166, 7.335], [6.707, 9.78, 11.937], [7.752, 3.458, 7.9], [5.732, 8.106, 14.369], [6.852, 2.59, 8.952], [5.436, 4.269, 10.989], [7.375, 2.221, 11.83], [7.122, 0.737, 6.808], [2.515, 6.272, 5.705], [0.587, 4.054, 7.329], [4.484, 8.181, 15.317], [6.579, 3.66, 11.97], [3.312, 5.672, 9.683], [2.121, 0.061, 5.405], [1.067, 1.28, 5.74], [9.06, 8.105, 12.038], [4.037, 5.784, 5.228], [10.129, 0.573, 5.405], [3.017, 0.206, 9.792], [3.575, 5.255, 8.157], [0.416, 9.106, 6.83], [8.485, 2.308, 12.958], [7.108, 8.424, 6.409], [9.433, 7.232, 13.349], [5.492, 5.781, 6.042], [1.964, 9.177, 6.28], [6.723, 9.329, 10.336], [5.71, 8.968, 12.996], [1.657, 3.068, 8.045], [7.347, 8.009, 7.968], [3.502, 3.966, 13.217], [8.279, 7.369, 10.764], [6.373, 9.893, 6.25], [4.124, 8.18, 9.73], [3.472, 7.1, 11.972], [0.165, 9.32, 10.076], [0.985, 2.749, 5.031], [1.237, 5.369, 5.157], [7.766, 2.145, 10.231], [6.233, 7.219, 5.776], [6.572, 4.59, 5.716], [0.334, 4.105, 5.728], [8.159, 9.366, 12.503], [8.747, 0.458, 15.071], [2.312, 8.204, 21.149], [0.549, 3.271, 22.964], [4.061, 7.09, 21.436], [5.806, 5.684, 20.95], [0.638, 1.563, 19.184], [3.964, 1.568, 19.299], [7.565, 0.464, 22.901], [5.809, 0.248, 18.84], [4.057, 3.275, 22.962], [0.555, 0.462, 22.907], [4.055, 1.839, 21.437], [0.358, 8.391, 15.419], [0.561, 7.088, 21.442], [9.326, 5.546, 18.82], [7.553, 3.273, 22.96], [0.527, 4.238, 19.13], [7.479, 4.292, 18.533], [0.554, 9.531, 18.846], [9.756, 4.535, 17.143], [9.303, 4.423, 22.537], [7.495, 1.57, 19.342], [5.78, 5.504, 18.8], [2.299, 0.427, 20.952], [9.298, 0.336, 18.848], [1.627, 7.454, 13.31], [6.22, 4.47, 15.262], [2.303, 4.422, 22.537], [2.31, 0.169, 18.812], [5.805, 2.955, 21.142], [0.642, 8.065, 17.421], [4.053, 5.714, 22.903], [0.551, 1.837, 21.435], [4.067, 8.522, 22.964], [7.516, 8.208, 17.637], [2.333, 6.91, 17.37], [5.806, 4.424, 22.531], [7.56, 8.523, 22.962], [5.811, 8.207, 21.14], [4.137, 8.135, 17.431], [0.567, 6.789, 19.248], [9.304, 5.683, 20.956], [2.251, 5.432, 18.825], [4.794, 3.822, 14.182], [9.314, 9.675, 22.533], [9.314, 8.205, 21.148], [2.273, 3.998, 17.302], [2.52, 2.791, 13.681], [9.284, 7.111, 17.447], [0.566, 8.52, 22.969], [8.098, 5.63, 15.148], [3.991, 2.903, 17.718], [0.476, 2.902, 17.492], [7.556, 1.839, 21.431], [5.814, 9.672, 22.532], [7.525, 6.802, 19.292], [5.854, 9.424, 17.298], [5.808, 0.43, 20.95], [7.552, 5.716, 22.909], [7.561, 7.09, 21.436], [4.058, 0.464, 22.905], [2.302, 2.951, 21.152], [9.309, 0.43, 20.945], [2.297, 5.679, 20.954], [4.007, 9.549, 18.971], [5.817, 1.849, 17.522], [4.114, 6.846, 19.21], [5.91, 6.879, 17.303], [0.555, 5.712, 22.914], [2.312, 9.673, 22.537], [7.617, 9.567, 19.125], [9.303, 2.957, 21.144], [2.519, 1.468, 17.111], [2.772, 5.381, 13.455], [4.062, 4.289, 19.162], [9.71, 4.749, 15.433], [9.049, 9.683, 17.06], [7.445, 6.754, 14.746], [0.291, 0.564, 16.328], [9.529, 0.041, 16.051], [2.282, 0.502, 14.187], [5.256, 4.389, 16.939], [10.156, 3.075, 15.188], [7.455, 2.658, 17.755], [7.467, 3.01, 15.693], [2.613, 6.625, 12.922], [2.281, 1.498, 13.276], [2.416, 9.435, 16.957], [1.942, 0.257, 15.84], [9.098, 1.967, 17.615], [6.23, 6.467, 14.059], [8.766, 2.138, 14.664]]}, "structure_after_r2SCAN": {"cell_angstrom": [10.5, 10.5, 28.0], "elements": "Si O Si O O O O O O Si O O Si O O O Si O O O Si O O O Si O O O O O Si O Si Si Si Si Si Si O O O O O Si Si O O O Si O O Si O Si Si O O Si O Si O O O O Si O O O O O Si O O O O Hf O O O O Hf O O Hf O Hf Hf O O O O O Hf O Hf O Hf O Hf Hf Hf O Hf O Hf O Hf O Hf O O Hf O O Hf O Hf O O O O O O Hf Hf Hf Hf O O O O Hf O O O O O O O O O Hf O O O O O Al O B O B O O O Al O B B O Al O O Al", "tags": "11010110011110111000000011111010111100011100100100101001100110111001000112222112122212121111211211121212221122211211221112111221122222221111221211111111111111111111", "positions_angstrom": [[0.22, 7.178, 14.162], [7.114, 7.949, 15.022], [9.562, 9.841, 6.318], [10.37, 8.794, 11.524], [8.583, 8.67, 5.71], [0.257, 5.748, 14.844], [3.915, 3.818, 11.596], [3.155, 3.699, 7.873], [9.185, 4.072, 5.613], [4.106, 6.762, 10.559], [1.953, 1.182, 11.861], [0.4, 0.391, 9.938], [7.841, 8.422, 9.477], [2.905, 9.26, 7.606], [1.508, 8.522, 9.614], [5.598, 3.5, 9.531], [2.938, 9.176, 9.202], [1.441, 1.63, 7.309], [7.373, 2.01, 5.793], [2.531, 6.176, 7.323], [7.741, 3.559, 6.244], [5.068, 5.57, 7.603], [2.299, 7.861, 5.382], [6.284, 1.317, 8.064], [1.78, 1.164, 10.283], [1.604, 2.646, 9.619], [9.319, 9.025, 9.169], [5.474, 5.879, 10.83], [6.358, 0.846, 12.025], [8.574, 0.166, 7.335], [6.637, 9.758, 11.874], [7.752, 3.458, 7.9], [5.543, 8.017, 14.203], [6.827, 2.601, 8.934], [5.357, 4.238, 10.968], [7.289, 2.195, 11.793], [7.122, 0.737, 6.808], [2.515, 6.272, 5.705], [0.587, 4.054, 7.329], [4.281, 8.095, 15.13], [6.469, 3.615, 11.975], [3.281, 5.679, 9.673], [2.121, 0.061, 5.405], [1.067, 1.28, 5.74], [8.995, 8.11, 11.977], [4.037, 5.784, 5.228], [10.129, 0.573, 5.405], [3.016, 0.213, 9.748], [3.575, 5.255, 8.157], [0.416, 9.106, 6.83], [8.431, 2.282, 12.878], [7.108, 8.424, 6.409], [9.348, 7.15, 13.215], [5.492, 5.781, 6.042], [1.964, 9.177, 6.28], [6.73, 9.364, 10.266], [5.593, 8.907, 12.847], [1.657, 3.068, 8.045], [7.347, 8.009, 7.968], [3.349, 3.89, 13.122], [8.234, 7.367, 10.708], [6.373, 9.893, 6.25], [4.131, 8.177, 9.738], [3.427, 7.076, 11.967], [0.156, 9.306, 10.028], [0.985, 2.749, 5.031], [1.237, 5.369, 5.157], [7.72, 2.15, 10.215], [6.233, 7.219, 5.776], [6.572, 4.59, 5.716], [0.334, 4.105, 5.728], [8.063, 9.328, 12.485], [8.536, 0.372, 14.919], [2.079, 8.095, 20.965], [0.316, 3.161, 22.78], [3.828, 6.981, 21.252], [5.573, 5.574, 20.766], [0.409, 1.465, 19.012], [3.739, 1.465, 19.123], [7.332, 0.354, 22.717], [5.584, 0.141, 18.657], [3.824, 3.165, 22.778], [0.322, 0.352, 22.723], [3.821, 1.73, 21.253], [0.178, 8.331, 15.277], [0.328, 6.978, 21.258], [9.085, 5.452, 18.644], [7.32, 3.164, 22.776], [0.293, 4.142, 18.957], [7.254, 4.189, 18.367], [0.328, 9.433, 18.69], [9.519, 4.455, 16.98], [9.07, 4.314, 22.353], [7.266, 1.474, 19.158], [5.55, 5.403, 18.62], [2.066, 0.318, 20.768], [9.083, 0.237, 18.669], [1.519, 7.384, 13.224], [6.027, 4.386, 15.135], [2.07, 4.313, 22.353], [2.091, 0.07, 18.652], [5.572, 2.846, 20.958], [0.416, 7.967, 17.278], [3.82, 5.605, 22.719], [0.318, 1.728, 21.251], [3.834, 8.413, 22.78], [7.294, 8.107, 17.46], [2.108, 6.81, 17.201], [5.573, 4.315, 22.347], [7.327, 8.414, 22.778], [5.578, 8.098, 20.956], [3.913, 8.034, 17.252], [0.337, 6.69, 19.067], [9.071, 5.574, 20.772], [2.022, 5.323, 18.645], [4.617, 3.649, 14.102], [9.081, 9.566, 22.349], [9.081, 8.095, 20.964], [2.051, 3.901, 17.133], [2.288, 2.768, 13.53], [9.057, 7.015, 17.27], [0.332, 8.41, 22.785], [7.916, 5.528, 14.939], [3.766, 2.803, 17.551], [0.252, 2.815, 17.317], [7.323, 1.73, 21.247], [5.58, 9.563, 22.348], [7.284, 6.703, 19.108], [5.63, 9.32, 17.121], [5.575, 0.321, 20.766], [7.319, 5.606, 22.725], [7.328, 6.981, 21.252], [3.824, 0.354, 22.721], [2.069, 2.842, 20.968], [9.076, 0.32, 20.762], [2.064, 5.57, 20.77], [3.79, 9.441, 18.798], [5.594, 1.747, 17.344], [3.903, 6.745, 19.014], [5.7, 6.757, 17.092], [0.322, 5.603, 22.73], [2.079, 9.563, 22.353], [7.391, 9.471, 18.944], [9.07, 2.848, 20.96], [2.295, 1.369, 16.961], [2.689, 5.332, 13.399], [3.832, 4.183, 18.995], [9.534, 4.682, 15.279], [8.829, 9.573, 16.889], [7.233, 6.642, 14.571], [0.074, 0.451, 16.176], [9.318, -0.075, 15.888], [2.14, 0.464, 14.099], [5.045, 4.283, 16.79], [10.001, 2.996, 15.093], [7.231, 2.557, 17.593], [7.279, 2.931, 15.561], [2.534, 6.576, 12.872], [2.121, 1.445, 13.18], [2.202, 9.333, 16.81], [1.726, 0.156, 15.71], [8.872, 1.867, 17.437], [6.013, 6.369, 13.895], [8.604, 2.06, 14.584]]}, "run_times": ["melt and quench of 2 cells with the learned potential PET-MAD, 64 runs (164 atoms): 2,103 to 6,297 s each on 4 vCPUs (AMD EPYC, Intel Xeon).", "r²SCAN relaxation, 128 runs (164 atoms): 118 to 925 s each on 16 vCPUs (AMD EPYC, Intel Xeon).", "HSE06 single point, 4 runs (164 atoms): 369 to 558 s each on 16 vCPUs (AMD EPYC)."]}